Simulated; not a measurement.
{"formula": "Mg3Ta2Al18", "space_group": "Fd-3m", "property": "thermal expansion", "method": {"name": "the quasi-harmonic approximation to first order (Grüneisen's relation), by finite displacements in r²SCAN", "program": "The DFT code for the forces and stresses, with our own scripts for the phonons and their sums", "known_error": "In our test of r²SCAN on 24 metals, mostly elements, the mean coefficient near 300 K was typically 10% from the measured one, and nine in ten were within 27%."}, "notes": ["The phonons are frozen waves at one special wavevector, in a supercell of 92 atoms, with the crystal pulled and pushed by up to 0.8%.", "The modes and the stiffness are kept as at 0 K, so above 300 K a real crystal's coefficient usually rises further than these do.", "The full quasi-harmonic approximation, which lets the crystal soften as it swells, is no surer than the first order. Here the full approximation takes each frequency as a straight line in the strain. In our test on seven cubic crystals, a fifth to a third of its rise over the first-order value came from that simplification.", "In our test, a finer set of wavevectors typically moved the Grüneisen parameter of a group of modes by under 0.1, but by up to 0.4, and its mean frequency by up to 6%.", "The listed modes are at the volume of 0 K, and their Grüneisen parameters are for pressure from all sides. A single mode's is less sure than a group's, above all at a low frequency.", "Left out are defects, melting and other changes of phase, and any anharmonicity beyond the modes' shift with strain.", "In our test the first-order coefficient in plain r²SCAN was 14 to 32% too low for Li, Na, K, Mg and Al.", "A mean coefficient is over the directions, and at one temperature unless a range is named. The bulk moduli are Reuss's bound. Those at 0 and 300 K are the static lattice's at those temperatures' volumes, so they have only the softening that comes from swelling. The modes are grouped by frequency, and their Grüneisen parameters are weighted by heat capacity. Those, the thermal pressures and any compliances are at the volume of 0 K with zero-point motion, and the mean coefficient is the thermal pressure over three times the modulus there.", "The values leave out spin–orbit coupling."], "caution": "Some of these results are doubtful; see the notes after them.", "structure": {"origin_choice": 2, "cell": {"a": 14.723}, "sites": [["Mg", "8a", 0.125, 0.125, 0.125], ["Mg", "16c", 0, 0, 0], ["Ta", "16d", 0.5, 0.5, 0.5], ["Al", "48f", 0.4828, 0.125, 0.125], ["Al", "96g", 0.0593, 0.0593, 0.3231]], "relaxed_in": "r²SCAN", "starting_structure": "a calculated one from the Materials Project"}, "values": {"mean_linear_expansion_at_300_K_1e-6_per_K": 13.3, "mean_linear_expansion_by_temperature_1e-6_per_K": {"100 K": 7.3, "200 K": 11.9, "300 K": 13.3, "400 K": 13.9, "500 K": 14.2, "700 K": 14.5, "1000 K": 14.7, "1300 K": null}, "mean_linear_expansion_from_300_to_1000_K_1e-6_per_K": 14.3, "fully_quasi_harmonic_expansion_at_300_K_1e-6_per_K": 14.2, "mean_gruneisen_parameter_at_300_K": 1.68, "mean_frequency_by_third_of_the_modes_cm-1": {"lowest": 134, "middle": 205, "highest": 322}, "gruneisen_parameter_by_third_of_the_modes": {"lowest": 1.6, "middle": 1.7, "highest": 1.7}, "part_of_mean_expansion_by_third_of_the_modes_1e-6_per_K": {"lowest": 4.6, "middle": 4.6, "highest": 4.0}, "thermal_pressure_at_300_K_MPa_per_K": 3.6, "zero_point_swelling_percent_of_volume": 0.69, "volume_at_300_K_Å3_per_atom": 17.6, "density_at_300_K_g_per_cm3": 3.78, "static_bulk_modulus_GPa": 93, "bulk_modulus_at_0_K_GPa": 91, "bulk_modulus_at_300_K_GPa": 89, "heat_capacity_at_constant_pressure_at_300_K_J_per_K_mol_atoms": 23.2, "specific_heat_at_300_K_J_per_g_K": 0.58, "electrons_part_of_heat_capacity_J_per_K_mol_atoms": 0.2, "calculated_wavevectors": [{"at": "X", "modes_as_cm-1_and_gruneisen_parameter": [[73, 1.8], [73, 1.8], [89, 1.4], [89, 1.4], [97, 2.6], [97, 2.6], [103, 1.1], [103, 1.1], [110, 2.1], [110, 2.1], [119, 1.4], [119, 1.4], [122, 2.2], [122, 2.2], [131, 1.5], [131, 1.5], [131, 1.6], [131, 1.6], [131, 1.0], [131, 1.0], [135, 2.6], [135, 2.6], [141, 1.5], [141, 1.5], [141, 1.4], [141, 1.4], [142, 1.6], [142, 1.6], [149, 1.9], [149, 1.9], [151, 1.3], [151, 1.3], [154, 1.5], [154, 1.5], [156, 1.6], [156, 1.6], [159, 1.7], [159, 1.7], [160, 1.6], [160, 1.6], [162, 1.6], [162, 1.6], [165, 1.4], [165, 1.4], [166, 1.4], [166, 1.4], [166, 1.7], [166, 1.7], [168, 1.6], [168, 1.6], [176, 1.54], [176, 1.54], [179, 1.84], [179, 1.84], [180, 1.66], [180, 1.66], [185, 1.94], [185, 1.94], [185, 1.75], [185, 1.75], [190, 1.79], [190, 1.79], [193, 1.76], [193, 1.76], [196, 1.89], [196, 1.89], [205, 1.74], [205, 1.74], [206, 1.67], [206, 1.67], [208, 1.58], [208, 1.58], [209, 1.43], [209, 1.43], [217, 1.82], [217, 1.82], [217, 1.9], [217, 1.9], [219, 1.89], [219, 1.89], [224, 1.82], [224, 1.82], [224, 1.75], [224, 1.75], [225, 1.7], [225, 1.7], [242, 1.66], [242, 1.66], [246, 1.8], [246, 1.8], [250, 1.69], [250, 1.69], [251, 1.67], [251, 1.67], [254, 1.65], [254, 1.65], [264, 1.78], [264, 1.78], [265, 1.68], [265, 1.68], [268, 1.7], [268, 1.7], [271, 1.78], [271, 1.78], [275, 1.85], [275, 1.85], [281, 1.87], [281, 1.87], [281, 1.86], [281, 1.86], [282, 1.89], [282, 1.89], [284, 1.88], [284, 1.88], [304, 1.8], [304, 1.8], [319, 1.79], [319, 1.79], [331, 1.78], [331, 1.78], [335, 1.75], [335, 1.75], [337, 1.75], [337, 1.75], [351, 1.8], [351, 1.8], [397, 1.4], [397, 1.4], [400, 1.42], [400, 1.42], [403, 1.45], [403, 1.45], [415, 1.53], [415, 1.53], [420, 1.46], [420, 1.46], [423, 1.39], [423, 1.39]]}]}, "ground_state": {"method": "r²SCAN", "program": "dft", "energy_above_hull_meV_per_atom": 0, "magnetic_order": "none"}, "notes_on_the_results": {"notes": ["The wavevectors were chosen by the learned potentials PET-OMAD and PET-MAD, which give 15.6 and 13.4 × 10⁻⁶/K for the mean coefficient at 300 K, on structures that the potentials relaxed and DFT didn't. In our tests on smaller cells such a set typically missed a denser one's mean coefficient by 1%, and one time in ten by 4%.", "By 1300 K its mean length has changed by over 1.7%, beyond which this first-order theory isn't trusted. At face value, and if the crystal stays solid, its mean coefficient is 14.8 × 10⁻⁶/K at 1300 K, which isn't counted as a result.", "No mode at these wavevectors has a negative Grüneisen parameter.", "In DFT the crystal has no imaginary mode at the wavevectors that were calculated for these numbers, near the volume that zero-point motion gives it. The electrons are smeared by 0.25 eV, which can hide an instability that comes from states near the Fermi level. The crystal is stable throughout the zone in the learned potentials PET-OMAD, PET-MAD and PET-OMat, on structures that the potentials relaxed and DFT didn't.", "A separate calculation of its harmonic spectrum, by frozen waves, found no imaginary mode at its own wavevectors."]}, "run_times": {"this_property": ["The learned potential PET-OMAD, relaxation, and quasi-harmonic phonons in supercells (46-atom unit cell): 66 s on 16 vCPUs (Intel Xeon).", "The learned potential PET-MAD, relaxation, and quasi-harmonic phonons in supercells (46-atom unit cell): 99 s on 16 vCPUs (Intel Xeon).", "The learned potential PET-OMat, relaxation, and quasi-harmonic phonons in supercells (46-atom unit cell): 66 s on 16 vCPUs (Intel Xeon).", "r²SCAN single point, 32 runs: from 9 s (46 atoms, 4×4×4 k-mesh) to 1.7 min (92 atoms, 24 k-points) on 16 vCPUs, summing to 25 min.", "Together these used 7.6 vCPU-hours."]}}